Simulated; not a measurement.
{"material": "R-3c LaAlO₃(10-14), distorted by relaxation, on Im-3m Mo(110)", "what": "A dielectric film's permittivity, and the inverse capacitance of its ideal interface, calculated in r²SCAN+rVV10", "check_against_measurements": "The interface capacitance from this method failed its check against measurements, so it is only an ideal, abrupt interface's and shouldn't be taken for a real device's. On six measured capacitors it did worse than guessing, being about 60 m²/F too low for two of amorphous Al₂O₃, for which sapphire stood in, and from 7 too low to 9 too high for the others. The permittivities were far better than guessing, but also missed the bars that were set beforehand: the static one through a few crystals with soft modes, and the electronic one narrowly.", "cell": {"method": "Both lattices are from r²SCAN+rVV10 in VASP, and the electrode is strained to fit the film. This is the pair's smallest fit, whose faces needn't be those that would grow. The learned potential PET-MAD, with D3's dispersion, relaxed 32 placings and chose the endings and how the two lie. r²SCAN+rVV10 in our DFT code then relaxed the stack to 0.01 eV/Å, within any symmetry that it nearly had, and with the electrode's last 3 Å held where that potential left it. The DFT runs have no spin. It wasn't searched for unstable modes, and nothing tests whether the two would react.", "film": {"bulk_lattice_lengths_A": [5.35, 5.35, 13.066], "atoms": 80, "thickness_between_outer_atoms_A": 21.0, "plane_at_the_interface_before_relaxing": "2 O"}, "electrode": {"bulk_lattice_lengths_A": [3.149, 3.149, 3.149], "atoms": 30, "thickness_between_outer_atoms_A": 9.0, "plane_at_the_interface_before_relaxing": "6 Mo", "strain_in_the_plane": "−1.9% and −2.0%"}, "shortest_distance_across": "2.13 Å, from the electrode's Mo to the film's O"}, "warnings": ["Some of these results are doubtful; see the notes after them."], "definitions": "The permittivity is along the film's normal. For a film of thickness t, 1/C per area is t/(ε ε₀) plus this one interface's inverse capacitance, and a capacitor's other interface adds its own. t counts from where the film would begin if all its atoms had the density of its middle, and each Å by which that plane is moved into the film adds 11.29/ε m²/F. A negative value only means that the film acts thinner than t. The added oxide thickness is the same quantity in Å of SiO₂. The electrode's imperfect screening is included. A small part of that, the Fermi level's rise within its bands, was worked out from its levels outside the program. Here t counts from 1.55 Å above the electrode's highest atom. Our DFT code's own output counts t from the input's dielectric_boundary, midway between the two sides, and lacks that small part, so it prints another value.", "with_relaxed_ions": {"method": "r²SCAN+rVV10, on 5×4 k-points with 0.15 eV of Gaussian smearing. A charged sheet over the film draws in 3×10¹² electrons per cm², and the values come from a straight line through the potential's change in the film. The ions relax in its field, at 0 K, with the film free along its normal and in shear but clamped in its plane. Constant forces cancel those that the first relaxation left.", "program": "Our DFT code (PAW, 500 eV)", "known_error": "The permittivity was a median of 4% from measurements at room temperature, on 39 crystals, but four of the five measured above 30 came out 18 to 110% too high. The inverse capacitance failed its check, and in trials on about 40 stacks a thicker film, a tighter relaxation or an electrode's finer k-mesh moved it by up to 0.8 m²/F, but for one that then fell into another structure.", "warnings": ["Some of these results are doubtful; see the notes after them."], "errors_from_the_lines_bend_and_any_leak_alone": {"permittivity": 0.4, "inverse_capacitance_m2_per_F": 0.08}, "static_permittivity": 25.6, "inverse_interface_capacitance_m2_per_F": 0.5, "added_oxide_thickness_A": 0.2, "notes_on_the_results": {"warnings": ["The gate stack's results may be inaccurate because the permittivity varies by 1.6% near the middle of the film. Use a thicker film of one material."]}}, "with_frozen_ions": {"method": "r²SCAN+rVV10, on 5×4 k-points with 0.15 eV of Gaussian smearing. A charged sheet over the film draws in 3×10¹² electrons per cm², and the values come from a straight line through the potential's change in the film. The ions are frozen.", "program": "Our DFT code (PAW, 500 eV)", "known_error": "The permittivity was 5% too high on average, against 36 measured crystals. This inverse capacitance wasn't compared with measurements. A k-mesh twice as fine moved it by up to 0.3 m²/F on ten electrodes. VASP repeated it within 0.5 on five of the six stacks that had a value in both codes.", "errors_from_the_lines_bend_and_any_leak_alone": {"permittivity": 0.02, "inverse_capacitance_m2_per_F": 0.1}, "electronic_permittivity": 4.41, "inverse_interface_capacitance_m2_per_F": -1.3, "added_oxide_thickness_A": -0.4}, "bulk_crystal": {"method": "The dielectric response of the film's bulk crystal in r²SCAN+rVV10, along the film's normal, at 0 K and in a fixed cell", "program": "our DFT code", "known_error": "Against measurements, the electronic value was 5% too high on average (41 crystals). The static one was a median of 5% off (43), but up to 60% too high where a mode is soft, and over three times too high in rutile.", "pressure_at_this_lattice_GPa": 0.5, "static_permittivity": 26.4, "electronic_permittivity": 4.42}, "structure": {"about": "As relaxed above. The first 80 atoms are the film's.", "cell_in_the_plane_A": [[5.35, 0.0], [0.0, 7.558]], "symbols": "O O La La Al Al O O O O O O La La Al Al O O O O O O La La Al Al O O O O O O La La Al Al O O O O O O La La Al Al O O O O O O La La Al Al O O O O O O La La Al Al O O O O O O La La Al Al O O O O Mo Mo Mo Mo Mo Mo Mo Mo Mo Mo Mo Mo Mo Mo Mo Mo Mo Mo Mo Mo Mo Mo Mo Mo Mo Mo Mo Mo Mo Mo", "positions_A": "4.28 7.52 37.56; 0.96 3.74 37.56; 5.29 5.63 36.63; -0.06 1.85 36.63; 2.41 3.74 36.47; 2.83 7.52 36.47; 2.62 5.63 36.58; 2.62 1.85 36.58; 1.16 7.52 35.49; 4.07 3.74 35.49; 1.44 3.74 34.95; 3.80 7.52 34.95; 2.62 1.85 33.87; 2.62 5.63 33.87; -0.05 7.52 33.88; 5.28 3.74 33.88; -0.06 1.85 33.89; 5.29 5.63 33.90; 3.80 3.74 32.71; 1.44 7.52 32.71; 4.13 -0.04 32.36; 1.11 3.74 32.36; 5.29 5.63 31.20; 5.29 1.85 31.20; 2.61 3.74 31.20; 2.63 7.52 31.20; 2.61 5.63 31.20; 2.62 1.85 31.21; 1.14 7.53 30.01; 4.09 3.74 30.01; 1.42 3.73 29.72; 3.81 -0.04 29.72; 2.62 1.85 28.52; 2.62 5.63 28.52; 5.29 7.52 28.53; 5.29 3.74 28.53; -0.06 1.85 28.52; 5.30 5.63 28.53; 3.82 3.75 27.32; 1.41 7.52 27.32; 4.09 -0.05 27.05; 1.15 3.74 27.05; 5.29 5.63 25.85; 5.29 1.85 25.85; 2.62 3.74 25.85; 2.62 7.52 25.85; 2.61 5.63 25.85; 2.62 1.85 25.86; 1.15 7.53 24.65; 4.08 3.74 24.65; 1.41 3.73 24.38; 3.82 -0.04 24.38; 2.62 1.85 23.18; 2.62 5.63 23.18; 5.29 7.52 23.18; 5.29 3.74 23.18; -0.06 1.85 23.18; 5.30 5.63 23.20; 3.83 3.75 21.98; 1.41 7.52 21.98; 4.09 -0.05 21.70; 1.14 3.74 21.70; 5.29 5.63 20.51; -0.06 1.85 20.51; 2.62 3.74 20.51; 2.62 7.52 20.51; 2.61 5.63 20.51; 2.62 1.85 20.54; 1.17 7.53 19.31; 4.06 3.73 19.31; 1.42 3.73 18.99; 3.81 -0.03 18.99; 2.62 1.85 17.85; 2.62 5.63 17.85; -0.01 7.53 17.87; 5.24 3.73 17.87; -0.06 1.85 17.92; 5.29 5.63 17.98; 3.81 3.71 16.61; 1.43 0.00 16.61; 1.28 1.87 6.00; 0.38 3.12 8.18; 1.28 1.86 10.45; 0.38 3.13 12.71; 1.26 1.83 14.88; 2.17 4.39 6.00; 1.28 5.64 8.18; 2.16 4.38 10.44; 1.29 5.65 12.71; 2.17 4.25 14.95; 3.06 6.90 6.00; 2.17 0.60 8.18; 3.06 6.90 10.44; 2.17 0.60 12.70; 3.06 7.03 14.95; 3.95 1.87 6.00; 3.06 3.12 8.18; 3.95 1.86 10.45; 3.06 3.13 12.70; 3.96 1.89 14.88; 4.84 4.39 6.00; 3.95 5.64 8.18; 4.84 4.38 10.45; 3.94 5.63 12.71; 4.92 4.44 14.94; 0.38 6.90 6.00; 4.84 0.60 8.18; 0.39 6.90 10.45; 4.85 0.59 12.71; 0.31 6.85 14.94"}, "notes_on_the_results": {"warnings": ["In the film's middle, bonds have changed by 0.07 Å rms and the spacing by +0.2%. So it is no longer quite the named crystal."]}, "run_times": ["structure search with the learned potential PET-MAD and D3 (110 atoms): 276 s on 16 vCPUs (Intel Xeon).", "r²SCAN+rVV10 relaxation of the stack in our DFT code (110 atoms): 2,083 s on 16 vCPUs (AMD EPYC).", "r²SCAN+rVV10 gating of the stack with frozen ions in our DFT code (110 atoms): 788 s on 16 vCPUs (AMD EPYC).", "r²SCAN+rVV10 gating of the stack with relaxed ions in our DFT code (110 atoms): 4,579 s on 32 vCPUs (AMD EPYC).", "r²SCAN+rVV10 dielectric response of the bulk crystal in our DFT code (10 atoms): 48 s on 16 vCPUs (AMD EPYC)."]}